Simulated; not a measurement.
{"formula": "PdSiTe4", "space_group": "Cmc2_1", "property": "relaxed structure and formation energy", "method": {"name": "r²SCAN+rVV10", "program": "dft", "known_error": "On layered crystals in our tests, it missed measured formation enthalpies by 0.08 eV per atom and volumes by 1.9% on average. Its competing phases and elements may have used any of our builds. Put on one zero, their energies agreed within 0.13 meV per atom in nine of ten, but about one magnetic run in fifty ended in another state."}, "notes": ["A learned potential took the relaxation's first steps, and DFT finished it. No distortion of lower symmetry was looked for, except any that an order of spins or orbitals brings, so the crystal may be unstable against one.", "The values with spin–orbit coupling rest on a further run, with no atom moved. All the others leave it out.", "The hull is built from a list of measured and predicted phases of these elements, in the same method. Most of those were relaxed by a learned potential and then loosely by DFT, which in a few left the potential's cell as it was.", "In our tests the cohesive energies of 22 transition metals missed by 0.4 eV per atom on average, and a compound carries its elements' errors in proportion.", "The states at the Fermi level are averaged over about 0.1 eV.", "A label such as Te1 counts that element's sites, in the structure's order.", "The formation energy is relative to fcc Pd (ferromagnetic in r²SCAN+rVV10, unlike the real metal; the moments lower that metal by about 10 meV per Pd atom), diamond Si and trigonal Te.", "Our list of phases has no other structure of this formula, so none was compared."], "values": {"formation_energy_eV_per_atom": -0.132, "energy_above_hull_meV_per_atom": 84, "cohesive_energy_eV_per_atom": 3.35, "band_gap_eV": 0.0, "states_at_fermi_level_per_eV_per_atom": 0.29, "unenhanced_sommerfeld_coefficient_mJ_per_K2_per_mol_of_atoms": 0.69, "density_g_per_cm3": 6.35, "volume_Å3_per_atom": 28.11, "magnetic_order": "none", "formation_energy_with_spin_orbit_eV_per_atom": -0.127, "band_gap_with_spin_orbit_eV": 0.0, "states_at_fermi_level_with_spin_orbit_per_eV_per_atom": 0.33, "dimensions_of_bonding": 2, "is_polar": true, "nearest_neighbours_Å": {"Pd–Si": 2.33, "Si–Te": 2.62, "Pd–Te": 2.73, "Te–Te": 2.74}, "neighbours": {"Pd": "1 Si at 2.33 Å and 5 Te (2 at 2.73, 2 at 2.78 and 1 at 2.79 Å)", "Si": "1 Pd at 2.33 Å and 3 Te (1 at 2.62 and 2 at 2.65 Å) [SiTe₃, with angles of 93 and 99°]", "Te1": "2 Si at 2.65 Å and 1 Pd at 2.79 Å", "Te2": "1 Si at 2.62 Å, 2 Pd at 2.78 Å and 2 Te at 3.21 Å", "Te3": "2 Pd at 2.73 Å and 1 Te at 2.74 Å", "Te4": "3 Te (1 at 2.74 and 2 at 3.21 Å)"}, "lowest_mixture_of_other_formulas": [{"formula": "PdTe2", "space_group": "P-3m1", "share_of_atoms": 0.5, "formation_energy_eV_per_atom": -0.349, "structure_is_from": "the Materials Project"}, {"formula": "SiTe2", "space_group": "P2_1/c", "share_of_atoms": 0.5, "formation_energy_eV_per_atom": -0.082, "structure_is_by_analogy": true}], "energy_above_that_mixture_meV_per_atom": 84}, "structure": {"cell": {"a": 4.027, "b": 15.914, "c": 10.525}, "sites": [["Pd", "4a", 0, 0.1936, 0], ["Si", "4a", 0, 0.2602, 0.1975], ["Te", "4a", 0, 0.1372, 0.7487], ["Te", "4a", 0, 0.1965, 0.4269], ["Te", "4a", 0, 0.415, 0.5621], ["Te", "4a", 0, 0.4433, 0.8189]], "relaxed_in": "r²SCAN+rVV10", "before_relaxation": {"source": "a calculated one from the Open Quantum Materials Database", "space_group": "Cmc2_1", "cell": {"a": 4.072, "b": 16.044, "c": 10.574}, "sites": [["Pd", "4a", 0, 0.1934, 0], ["Si", "4a", 0, 0.2605, 0.198], ["Te", "4a", 0, 0.1373, 0.7501], ["Te", "4a", 0, 0.1967, 0.4284], ["Te", "4a", 0, 0.4139, 0.563], ["Te", "4a", 0, 0.4444, 0.8223]]}}, "notes_on_the_results": {"notes": ["Through its 5 Te, Pd shares edges with 2 Pd and 2 Si. Through its 3 Te, Si shares edges with 2 Pd, and corners with 2 Si (Si–Te–Si 99°).", "The strongest bonds, judged by their lengths, form layers, and the shortest contact between those is Te–Te at 3.41 Å.", "No lower state came from starting with parallel spins.", "Its electrons could fill whole bands, but these overlap the next by at least 0.70 eV."]}, "run_times": {"relaxation_and_ground_state": ["The learned potential PET-MAD, first guess at the structure, which DFT may not use (12 atoms): 14 s on 4 vCPUs (Intel Xeon).", "r²SCAN+rVV10 single point, 2 runs (12 atoms): 23 s (120 k-points, light settings) and 51 s (48 k-points, spin-polarised) on 4 vCPUs (Intel Xeon).", "r²SCAN+rVV10 single point, 2 runs (12 atoms, 120 k-points, spin-polarised, light settings): 14 to 20 s each on 16 vCPUs.", "r²SCAN+rVV10 relaxation, 2 runs (12 atoms): 27 s (120 k-points, 9 steps) and 33 s (288 k-points, 5 steps) on 16 vCPUs (Intel Xeon).", "r²SCAN+rVV10 single point with band energies, 4 runs (12 atoms, 144 k-points): from 16 s (bands at 21 k-points) to 67 s (bands at 442 k-points) on 16 vCPUs (Intel Xeon), summing to 2.5 min.", "r²SCAN+rVV10 single point with density of states (12 atoms, 81 k-points, 648-point k-mesh for the density of states): 11 s on 16 vCPUs (AMD EPYC).", "r²SCAN+rVV10+SOC single point with density of states (12 atoms, 81 k-points, 648-point k-mesh for the density of states): 63 s on 16 vCPUs (Intel Xeon).", "Together these used 91 vCPU-minutes."]}}